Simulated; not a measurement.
{"formula": "Mg3Al14O24", "space_group": "Cm", "property": "electric field gradients and quadrupole couplings", "method": {"name": "r²SCAN", "program": "dft", "known_error": "In our tests on 74 crystals, 83 quadrupole couplings of various elements lay typically 10% from the measured ones, and within 25% four times in five, though small ones can be far off."}, "notes": ["The gradients are for atoms at rest. Vzz is the tensor's principal value of largest size. A coupling is the size of eQVzz/h, for the isotope's tabulated quadrupole moment Q (Stone, IAEA, INDC(NDS)-0833, 2021). A site's number counts its element's sites in the structure's order.", "The remaining notes are on the crystal's structure and ground state.", "The gap in r²SCAN is typically 20 to 30% too narrow, by our tests."], "caution": "Some of these results are doubtful; see the notes after them.", "structure": {"cell": {"a": 18.573, "b": 5.679, "c": 8.018, "beta": 114.62}, "sites": [["Mg", "2a", 0, 0, 0], ["Mg", "2a", 0.1724, 0, 0.4174], ["Mg", "2a", 0.5066, 0, 0.7549], ["Al", "2a", 0.0912, 0, 0.7106], ["Al", "2a", 0.3333, 0, 0.3383], ["Al", "2a", 0.4167, 0, 0.0467], ["Al", "2a", 0.588, 0, 0.2075], ["Al", "2a", 0.668, 0, 0.6719], ["Al", "2a", 0.752, 0, 0.3736], ["Al", "2a", 0.8395, 0, 0.0851], ["Al", "2a", 0.9195, 0, 0.5448], ["Al", "4b", 0.0039, 0.2481, 0.3804], ["Al", "4b", 0.1731, 0.2453, 0.0374], ["Al", "4b", 0.3337, 0.2419, 0.723], ["O", "2a", 0.0772, 0, 0.4618], ["O", "2a", 0.0963, 0, 0.9531], ["O", "2a", 0.2467, 0, 0.1357], ["O", "2a", 0.2668, 0, 0.6332], ["O", "2a", 0.4134, 0, 0.8077], ["O", "2a", 0.4235, 0, 0.299], ["O", "2a", 0.5816, 0, 0.4525], ["O", "2a", 0.5979, 0, 0.9872], ["O", "2a", 0.7517, 0, 0.1264], ["O", "2a", 0.7556, 0, 0.6236], ["O", "2a", 0.9064, 0, 0.7604], ["O", "2a", 0.9242, 0, 0.3048], ["O", "4b", 0.0005, 0.2215, 0.6081], ["O", "4b", 0.0051, 0.2799, 0.1509], ["O", "4b", 0.1614, 0.2519, 0.7936], ["O", "4b", 0.171, 0.2807, 0.2789], ["O", "4b", 0.3358, 0.2706, 0.4615], ["O", "4b", 0.3471, 0.2528, 0.9653]], "relaxed_in": "r²SCAN", "starting_structure": "a calculated one from the Materials Project"}, "values": {"sites": {"Mg1": {"Vzz_1e21_V_per_m2": -0.43, "asymmetry": 0.04, "isotope": "25Mg", "quadrupole_coupling_size_MHz": 2.09, "highest_NQR_line_MHz": 0.627}, "Mg2": {"Vzz_1e21_V_per_m2": -0.98, "asymmetry": 0.32, "isotope": "25Mg", "quadrupole_coupling_size_MHz": 4.74, "highest_NQR_line_MHz": 1.39}, "Mg3": {"Vzz_1e21_V_per_m2": -0.67, "asymmetry": 0.35, "isotope": "25Mg", "quadrupole_coupling_size_MHz": 3.25, "highest_NQR_line_MHz": 0.952}, "Al1": {"Vzz_1e21_V_per_m2": 0.88, "asymmetry": 0.1, "Vzz_axis": "at 59° to its shortest bond (to O)", "isotope": "27Al", "quadrupole_coupling_size_MHz": 3.13, "highest_NQR_line_MHz": 0.937}, "Al2": {"Vzz_1e21_V_per_m2": -1.51, "asymmetry": 0.93, "Vzz_axis": "towards a neighbouring O", "isotope": "27Al", "quadrupole_coupling_size_MHz": 5.36, "highest_NQR_line_MHz": 1.43}, "Al3": {"Vzz_1e21_V_per_m2": 0.96, "asymmetry": 0.81, "Vzz_axis": "at 79° to its shortest bond (to O)", "isotope": "27Al", "quadrupole_coupling_size_MHz": 3.41, "highest_NQR_line_MHz": 0.93}, "Al4": {"Vzz_1e21_V_per_m2": 1.23, "asymmetry": 0.91, "Vzz_axis": "at 23° to its shortest bond (to O)", "isotope": "27Al", "quadrupole_coupling_size_MHz": 4.35, "highest_NQR_line_MHz": 1.17}, "Al5": {"Vzz_1e21_V_per_m2": 1.72, "asymmetry": 0.43, "Vzz_axis": "at 81° to its shortest bond (to O)", "isotope": "27Al", "quadrupole_coupling_size_MHz": 6.1, "highest_NQR_line_MHz": 1.77}, "Al6": {"Vzz_1e21_V_per_m2": 2.04, "asymmetry": 0.2, "Vzz_axis": "towards a neighbouring O", "isotope": "27Al", "quadrupole_coupling_size_MHz": 7.24, "highest_NQR_line_MHz": 2.15}, "Al7": {"Vzz_1e21_V_per_m2": 1.62, "asymmetry": 0.25, "Vzz_axis": "towards a neighbouring O", "isotope": "27Al", "quadrupole_coupling_size_MHz": 5.75, "highest_NQR_line_MHz": 1.7}, "Al8": {"Vzz_1e21_V_per_m2": -0.66, "asymmetry": 0.69, "Vzz_axis": "at 49° to its shortest bond (to O)", "isotope": "27Al", "quadrupole_coupling_size_MHz": 2.34, "highest_NQR_line_MHz": 0.653}, "Al9": {"Vzz_1e21_V_per_m2": -2.04, "asymmetry": 0.5, "Vzz_axis": "towards a neighbouring O", "isotope": "27Al", "quadrupole_coupling_size_MHz": 7.25, "highest_NQR_line_MHz": 2.08}, "Al10": {"Vzz_1e21_V_per_m2": 1.01, "asymmetry": 0.74, "Vzz_axis": "at 76° to its shortest bond (to O)", "isotope": "27Al", "quadrupole_coupling_size_MHz": 3.59, "highest_NQR_line_MHz": 0.992}, "Al11": {"Vzz_1e21_V_per_m2": -2.84, "asymmetry": 0.24, "Vzz_axis": "towards a neighbouring O", "isotope": "27Al", "quadrupole_coupling_size_MHz": 10.1, "highest_NQR_line_MHz": 2.98}, "O1": {"Vzz_1e21_V_per_m2": -1.56, "asymmetry": 0.04, "isotope": "17O", "quadrupole_coupling_size_MHz": 0.968, "highest_NQR_line_MHz": 0.29}, "O2": {"Vzz_1e21_V_per_m2": 0.35, "asymmetry": 0.3, "isotope": "17O", "quadrupole_coupling_size_MHz": 0.218, "highest_NQR_line_MHz": 0.064}, "O3": {"Vzz_1e21_V_per_m2": -5.77, "asymmetry": 0.5, "isotope": "17O", "quadrupole_coupling_size_MHz": 3.57, "highest_NQR_line_MHz": 1.02}, "O4": {"Vzz_1e21_V_per_m2": -4.03, "asymmetry": 0.7, "isotope": "17O", "quadrupole_coupling_size_MHz": 2.49, "highest_NQR_line_MHz": 0.693}, "O5": {"Vzz_1e21_V_per_m2": -0.98, "asymmetry": 0.03, "isotope": "17O", "quadrupole_coupling_size_MHz": 0.604, "highest_NQR_line_MHz": 0.181}, "O6": {"Vzz_1e21_V_per_m2": 2.84, "asymmetry": 0.06, "isotope": "17O", "quadrupole_coupling_size_MHz": 1.76, "highest_NQR_line_MHz": 0.527}, "O7": {"Vzz_1e21_V_per_m2": 2.34, "asymmetry": 0.17, "isotope": "17O", "quadrupole_coupling_size_MHz": 1.45, "highest_NQR_line_MHz": 0.431}, "O8": {"Vzz_1e21_V_per_m2": -1.88, "asymmetry": 0.15, "isotope": "17O", "quadrupole_coupling_size_MHz": 1.16, "highest_NQR_line_MHz": 0.348}, "O9": {"Vzz_1e21_V_per_m2": 2.01, "asymmetry": 0.0, "isotope": "17O", "quadrupole_coupling_size_MHz": 1.24, "highest_NQR_line_MHz": 0.373}, "O10": {"Vzz_1e21_V_per_m2": 2.29, "asymmetry": 0.09, "isotope": "17O", "quadrupole_coupling_size_MHz": 1.42, "highest_NQR_line_MHz": 0.425}, "O11": {"Vzz_1e21_V_per_m2": -1.11, "asymmetry": 0.66, "isotope": "17O", "quadrupole_coupling_size_MHz": 0.685, "highest_NQR_line_MHz": 0.192}, "O12": {"Vzz_1e21_V_per_m2": 2.12, "asymmetry": 0.36, "isotope": "17O", "quadrupole_coupling_size_MHz": 1.31, "highest_NQR_line_MHz": 0.385}, "O13": {"Vzz_1e21_V_per_m2": -1.17, "asymmetry": 0.69, "isotope": "17O", "quadrupole_coupling_size_MHz": 0.722, "highest_NQR_line_MHz": 0.201}, "O14": {"Vzz_1e21_V_per_m2": 1.04, "asymmetry": 0.88, "isotope": "17O", "quadrupole_coupling_size_MHz": 0.641, "highest_NQR_line_MHz": 0.173}, "O15": {"Vzz_1e21_V_per_m2": -5.6, "asymmetry": 0.36, "isotope": "17O", "quadrupole_coupling_size_MHz": 3.47, "highest_NQR_line_MHz": 1.02}, "O16": {"Vzz_1e21_V_per_m2": -1.85, "asymmetry": 0.2, "isotope": "17O", "quadrupole_coupling_size_MHz": 1.14, "highest_NQR_line_MHz": 0.341}, "O17": {"Vzz_1e21_V_per_m2": 3.36, "asymmetry": 0.28, "isotope": "17O", "quadrupole_coupling_size_MHz": 2.08, "highest_NQR_line_MHz": 0.614}, "O18": {"Vzz_1e21_V_per_m2": -5.5, "asymmetry": 0.29, "isotope": "17O", "quadrupole_coupling_size_MHz": 3.41, "highest_NQR_line_MHz": 1.01}}}, "ground_state": {"method": "r²SCAN", "program": "dft", "energy_above_hull_meV_per_atom": 21, "magnetic_order": "none"}, "notes_on_the_results": {"notes": ["By Löwdin's projections, Al11's p orbital along the axis of Vzz holds 0.44 electrons, and the two across it 0.41 each on average; Al6's p orbital along the axis of Vzz holds 0.41 electrons, and the two across it 0.43 each on average; Al9's p orbital along the axis of Vzz holds 0.44 electrons, and the two across it 0.42 each on average. These counts move charge from anions to cations, so they compare only between sites with like neighbours, and to about 0.03 electron. In our tests an imbalance of under 0.2 electron followed the gradient poorly.", "Where the asymmetry is near 1, Vzz's sign and axis say little."]}, "run_times": {"this_property": ["r²SCAN single point with electric field gradients (41 atoms, 120 k-points): 16 s on 16 vCPUs (AMD EPYC).", "r²SCAN single point (41 atoms, 120 k-points): 28 s on 16 vCPUs (AMD EPYC).", "Together these used 12 vCPU-minutes."]}}